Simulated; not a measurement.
{"subject": "Diffusion of one W adatom on Cu(100) under 3% of biaxial tension", "series": ["Adatoms on Cu(100) under 3% of biaxial tension, in which the adatom changes", "W adatoms on Cu(100), under strain, in which the biaxial strain changes"], "substrate": "The cell has Cu₈₀ and one adatom, in 10.37 × 10.37 Å at 90°, and is 22.6 Å high. It was cut from the fcc crystal (a = 3.561 Å in r²SCAN+rVV10), with close-packed rows along x, and its lowest 32 atoms are held. The clean slab was relaxed in each semilocal method, also from one random shake, which found nothing lower by over 0.02 eV. No other reconstruction was tried, whatever the real face does.", "method": {"r²SCAN+rVV10": "Plane-wave PAW in the DFT code, with a cutoff of 450 eV (the middle of a smooth one), 3 × 3 k-points centred on Γ, Gaussian smearing of 0.15 eV extrapolated to zero, and a dipole correction. Spin is collinear, with a free moment. Each site and saddle is converged to 0.03 eV/Å on DFT's own forces, and each saddle's DFT curvature along its path is negative or nearly zero, unless a doubt says otherwise. Forces had an SCF tolerance of 1e-6 eV an atom, which is looser than the default. Each energy had the default, and the program's search for lower electronic states.", "PBEsol": "Converged in the same way at its own lattice constant (+0.1%), with a cutoff of 420 eV. Its points began at r²SCAN+rVV10's, and it had no search of its own for other sites or paths.", "RPBE": "Converged in the same way at its own lattice constant (+3.2%), with a cutoff of 420 eV. Its points began at r²SCAN+rVV10's, and it had no search of its own for other sites or paths.", "search": "The learned potential PET-MAD-S v1.6.0 and then PET-OMat-S v1.0.0, corrected to this case's 20 r²SCAN+rVV10 points, proposed the structures. From 5 unlike places it found 1 site and traced 1 path between sites, and 2 exchanges with one surface atom, of which DFT followed the lowest if it came within about 0.6 eV of the hops. Every energy here is DFT's, but which sites a saddle joins, and the stability of each point in other directions, rest on that corrected potential.", "left_out": "The energies have no zero-point or thermal part, and no spin–orbit coupling. The cell is neutral, and the surface has no defects but those named."}, "known_errors": ["No measurement on a strained, capped, alloyed or partly covered metal was compared. Against 87 measured barriers on flat faces, mostly of metals, r²SCAN+rVV10's median error is 26% (0.08 eV), more often too high than too low, which misses our mark of 20%. Between cases that share an adatom or a substrate and differ by over 0.1 eV, it has the right order in 169 of 186 pairs, with a mean error of 47% of the mean difference. The measurements have errors too, and those of different laboratories sometimes differ severalfold. On the 67 that all three have, the median errors are 25% in r²SCAN+rVV10, 26% in PBEsol and 19% in RPBE.", "Against 26 measured adsorption energies of metal atoms, nearly all on metals, r²SCAN+rVV10's median error is 26% (0.53 eV; always guessing the measured median gives 15%), and it binds too strongly in 21. That misses our mark of 10%.", "A harder search from other starts, begun on another potential, was made for 24 random cases of this sort. It changed none of 31 barriers by over 0.03 eV, and 2 more had a value in only one of the searches. Rearranged structures are only met by chance, and it met one over 0.1 eV below the usual search's lowest in 1 of those cases. In one its lowest site was 1.6 eV (20%) higher.", "In 15 random cases on flat metals, two more layers with a finer k-mesh and more vacuum changed barriers by a mean of 0.01 eV (2% of their mean size) and at most 0.03 eV, and adsorption energies by a mean of 0.04 eV (1% or less of their mean size) and at most 0.14 eV. In 1 case the larger cell gave no barrier. In one more the two cells' lowest sites were unlike structures, 2.8 eV apart.", "In 11 random cases on flat metals, a wider cell changed barriers by a mean of 0.01 eV (3% of their mean size) and at most 0.07 eV, and adsorption energies by a mean of 0.04 eV (1% of their mean size) and at most 0.11 eV. In one more the two cells' lowest sites were unlike structures, 1.1 eV apart."], "meanings": "An adsorption energy is from the clean slab and the free atom, and is negative where the atom binds. A barrier for hopping is the highest saddle on the lowest route that was found from the adatom's lowest site to a copy of it, less that site's energy. A structure counts as rearranged, and not as a site, if an atom of the slab has left its place, or if the adatom lies over 2 Å below where it would touch the slab from above (by covalent radii). In an exchange the adatom takes a surface atom's place, and that atom becomes the adatom. Its barrier also counts from the lowest site.", "doubts": ["Some of these results are doubtful; see the notes after them."], "energies_eV": {"barrier for hopping, in the easiest direction": {"r²SCAN+rVV10": 0.734, "PBEsol": 0.899, "RPBE": 0.702}, "barrier for exchange with a surface atom": {"r²SCAN+rVV10": 0.332, "PBEsol": 0.211, "RPBE": 0.195}, "adsorption energy": {"r²SCAN+rVV10": -3.601, "PBEsol": -4.326, "RPBE": -3.066}, "energy after an exchange, from the adatom's lowest site": {"r²SCAN+rVV10": -1.326}, "adsorption energy in the rearranged structure": {"r²SCAN+rVV10": -4.927}}, "agreement_between_methods": ["The barrier for hopping spans 0.197 eV among these 3 methods, or 25% of their mean size.", "The adsorption energy spans 1.260 eV among these 3 methods, or 34% of their mean size.", "Of the easiest hop and exchange, exchange is lower in r²SCAN+rVV10, PBEsol and RPBE.", "They agree on the sign of each energy that more than one of them gives."], "rates_per_second": {"about": "At 25, 100, 250 and 400 °C, for crossing one copy of that saddle from the site that its barrier counts from, by transition-state theory with no tunnelling or recrossing. Every method takes r²SCAN+rVV10's prefactors, which treat the adatom alone, on a held slab, as a quantum harmonic oscillator. The prefactors haven't been checked against measurements, and an error of 0.1 eV in a barrier changes a rate 49-fold at 25 °C and 5.6-fold at 400 °C.", "hopping, in the easiest direction": {"prefactor": "2.3e12, 2.3e12, 2.3e12, 2.3e12 (from vibrations of 2.7, 2.7 and 2.9 THz at the site, and 2.9 and 3.2 THz across the saddle)", "r²SCAN+rVV10": "8.9e-1, 2.8e2, 1.9e5, 7.3e6", "PBEsol": "1.4e-3, 1.6e0, 5.0e3, 4.2e5", "RPBE": "3.1e0, 7.5e2, 3.9e5, 1.3e7", "fastest_over_slowest": "2.1e3, 4.6e2, 79, 30"}, "exchange with a surface atom": {"prefactor": "2.3e12, 2.3e12, 2.3e12, 2.3e12 (assumed to be that for hopping in the easiest direction, so these rates may be tenfold off or more)", "r²SCAN+rVV10": "5.6e6, 7.5e7, 1.4e9, 7.4e9", "PBEsol": "6.2e8, 3.2e9, 2.1e10, 6.0e10", "RPBE": "1.2e9, 5.3e9, 3.0e10, 7.9e10", "fastest_over_slowest": "2.1e2, 71, 21, 11"}}, "routes_in_r²SCAN+rVV10": {"barrier for hopping, in the easiest direction": "Routes of this height span the whole plane. On the corrected potential one of them has 1 move, of 2.6 Å, and advances by (-2.6, 0.0) Å.", "barrier for exchange with a surface atom": "On the corrected potential the Cu atom that is pushed out ends 3.8 Å from where the adatom was."}, "sites_and_saddles_in_r²SCAN+rVV10": {"lowest site": {"place": "a fourfold hollow", "nearest_neighbours_A": "4 Cu at 2.48", "height_over_the_clean_slab's_outermost_atom_A": 1.59, "most_displaced_atom_of_the_slab": "Cu, by 0.10 Å", "adatom's_Bader_charge_e": 0.26, "adatom's_Hirshfeld_moment_muB": 3.13, "cell's_moment_muB": 3.47, "change_in_the_work_function_eV": -0.26, "atoms_around_the_adatom_A": "W 0.00 0.00 0.00; Cu 1.37 1.37 -1.56; Cu 1.37 -1.37 -1.56; Cu -1.37 1.37 -1.56; Cu -1.37 -1.37 -1.56; Cu 0.00 0.00 -3.19; Cu 2.60 0.00 -3.24; Cu 0.00 2.60 -3.24; Cu -2.60 0.00 -3.24; Cu 0.00 -2.60 -3.24"}, "saddle of the hop": {"energy_over_the_lowest_site_eV": 0.734, "place": "a bridge", "nearest_neighbours_A": "2 Cu at 2.38", "height_over_the_clean_slab's_outermost_atom_A": 1.69, "most_displaced_atom_of_the_slab": "Cu, by 0.27 Å", "adatom's_Bader_charge_e": 0.25, "adatom's_Hirshfeld_moment_muB": 3.65, "cell's_moment_muB": 3.88, "change_in_the_work_function_eV": -0.26, "adatom's_rough_share_of_the_motion_along_the_path": 0.91, "atoms_around_the_adatom_A": "W 0.00 0.00 0.00; Cu 0.00 -1.53 -1.82; Cu 0.00 1.53 -1.82; Cu 2.49 -1.29 -1.60; Cu -2.49 -1.29 -1.60; Cu -2.49 1.29 -1.60; Cu 2.49 1.29 -1.60; Cu 1.29 0.00 -3.34; Cu -1.29 0.00 -3.34"}, "saddle of the exchange": {"energy_over_the_lowest_site_eV": 0.332, "nearest_neighbours_A": "3 Cu at 2.39, 1 Cu at 2.54, 1 Cu at 2.65", "height_over_the_clean_slab's_outermost_atom_A": 1.06, "most_displaced_atom_of_the_slab": "Cu, by 1.04 Å, with its neighbours 2 Cu at 2.30, 1 Cu at 2.36, 1 W at 2.39 Å", "adatom's_Bader_charge_e": 0.37, "adatom's_Hirshfeld_moment_muB": 2.24, "cell's_moment_muB": 2.74, "change_in_the_work_function_eV": -0.02, "adatom's_rough_share_of_the_motion_along_the_path": 0.37, "atoms_around_the_adatom_A": "W 0.00 0.00 0.00; Cu -1.63 -1.63 -0.60; Cu -1.08 1.85 -1.06; Cu 1.85 -1.08 -1.06; Cu 1.65 1.65 -1.00; Cu 0.31 0.31 -2.61; Cu -2.22 0.25 -2.57; Cu 0.25 -2.23 -2.57; Cu -3.77 -0.91 -1.01; Cu -0.91 -3.77 -1.01; Cu 0.34 2.92 -2.73; Cu 2.92 0.34 -2.73; Cu -3.59 1.65 -1.06; Cu 1.65 -3.59 -1.06"}, "end of the exchange": {"energy_over_the_lowest_site_eV": -1.326, "nearest_neighbours_A": "1 Cu at 2.46, 2 Cu at 2.57, 2 Cu at 2.58, 2 Cu at 2.60, 2 Cu at 2.65", "height_over_the_clean_slab's_outermost_atom_A": 0.14, "most_displaced_atom_of_the_slab": "Cu, by 2.53 Å, with its neighbours 1 Cu at 2.41, 2 Cu at 2.44, 1 W at 2.46 Å", "place": "in the place of the atom that it pushed out", "adatom's_Bader_charge_e": 0.52, "adatom's_Hirshfeld_moment_muB": 1.55, "cell's_moment_muB": 2.26, "change_in_the_work_function_eV": -0.06, "atoms_around_the_adatom_A": "W 0.00 0.00 0.00; Cu -1.38 -1.38 1.50; Cu -1.33 1.28 -1.79; Cu 1.28 -1.33 -1.79; Cu 1.30 1.30 -1.82; Cu -1.31 -1.31 -1.79; Cu 2.60 -0.02 -0.13; Cu -0.02 2.60 -0.13; Cu -0.01 -2.65 -0.07; Cu -2.65 -0.01 -0.07; Cu -0.01 -0.02 -3.49; Cu 2.55 2.55 -0.12; Cu -2.59 2.56 -0.12; Cu 2.56 -2.59 -0.12; Cu -2.64 -2.64 -0.12"}}, "clean_surface": {"work_function_eV": {"r²SCAN+rVV10": 4.54, "PBEsol": 4.58, "RPBE": 4.27}, "top_layer's_d_band_centre_from_the_Fermi_level_eV": {"r²SCAN+rVV10": {"Cu": -2.43}}}, "free_atom": {"moment_muB": {"r²SCAN+rVV10": 6.0, "PBEsol": 6.0, "RPBE": 6.0}, "note": "Each is that method's lowest state, while the real atom has 4 unpaired electrons (by ASE's table)."}, "notes_on_the_results": {"doubts": ["The search met a structure in which the atom has gone beneath the surface, or displaced or reacted with its atoms, and which is 1.33 eV lower in r²SCAN+rVV10. So any barriers are those of a metastable adatom. In r²SCAN+rVV10 that structure is the exchange's end.", "The methods give the adatom unlike spins at its lowest site, with 3.1 μB in r²SCAN+rVV10, 1.1 μB in PBEsol and 2.8 μB in RPBE."]}, "run_times": ["r²SCAN+rVV10 relaxation of a bulk metal in the DFT code (1 atoms): 8 s on 8 vCPUs (AMD EPYC).", "r²SCAN+rVV10 relaxation of a clean slab (80 atoms): 387 s on 16 vCPUs (AMD EPYC).", "search for sites and paths on the learned potential PET-MAD-S v1.6.0 (81 atoms): 243 s on 8 vCPUs (AMD EPYC).", "r²SCAN+rVV10 single points that steer the search in the DFT code, 2 runs (81 atoms): 230 to 299 s each on 16 vCPUs (AMD EPYC, Intel Xeon 6975P-C).", "search for sites and paths on the learned potential PET-OMat-S v1.0.0, corrected to the DFT points so far, 2 runs (81 atoms): 203 to 252 s each on 8 vCPUs (AMD EPYC).", "r²SCAN+rVV10 points that settle a minimum, and its search for lower states, in the DFT code, 2 runs (81 atoms): 647 to 1,170 s each on 16 vCPUs (Intel Xeon).", "r²SCAN+rVV10 points that settle a saddle, and its search for lower states, in the DFT code, 2 runs (81 atoms): 800 to 1,444 s each on 16 vCPUs (AMD EPYC, AMD EPYC 9755).", "r²SCAN+rVV10 single point of a clean slab, with the search for lower states, in the DFT code (80 atoms): 411 s on 16 vCPUs (AMD EPYC).", "r²SCAN+rVV10 states of a free atom in the DFT code (1 atoms): 31 s on 8 vCPUs (AMD EPYC).", "r²SCAN+rVV10 single points for the adatom's vibrations in the DFT code, 2 runs (81 atoms): 514 to 944 s each on 16 vCPUs (AMD EPYC).", "PBEsol relaxation of a bulk metal in the DFT code (1 atoms): 7 s on 8 vCPUs (AMD EPYC).", "PBEsol relaxation of a clean slab, 2 runs (80 atoms): 22 to 308 s each on 16 vCPUs (AMD EPYC).", "PBEsol single point of a clean slab, with the search for lower states, in the DFT code (80 atoms): 300 s on 16 vCPUs (AMD EPYC).", "PBEsol states of a free atom in the DFT code (1 atoms): 13 s on 8 vCPUs (AMD EPYC).", "PBEsol points that settle a minimum, and its search for lower states, in the DFT code (81 atoms): 1,862 s on 16 vCPUs (Intel Xeon Platinum 8259CL).", "PBEsol points that settle a saddle, and its search for lower states, in the DFT code, 2 runs (81 atoms): 654 to 2,309 s each on 16 vCPUs (Intel Xeon, Intel Xeon 6975P-C).", "RPBE relaxation of a bulk metal in the DFT code (1 atoms): 6 s on 8 vCPUs (AMD EPYC).", "RPBE relaxation of a clean slab, 2 runs (80 atoms): 18 to 238 s each on 16 vCPUs (AMD EPYC).", "RPBE single point of a clean slab, with the search for lower states, in the DFT code (80 atoms): 323 s on 16 vCPUs (AMD EPYC).", "RPBE states of a free atom in the DFT code (1 atoms): 13 s on 8 vCPUs (AMD EPYC).", "RPBE points that settle a minimum, and its search for lower states, in the DFT code (81 atoms): 3,942 s on 16 vCPUs (Intel Xeon).", "RPBE points that settle a saddle, and its search for lower states, in the DFT code, 2 runs (81 atoms): 428 to 808 s each on 16 vCPUs (AMD EPYC)."]}